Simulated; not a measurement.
{"formula": "LiIrTeO6", "space_group": "P-31c", "property": "electric field gradients and quadrupole couplings", "method": {"name": "r²SCAN", "program": "dft", "known_error": "In our tests on 74 crystals, none a known magnet or with a U, 83 quadrupole couplings lay typically 10% from the measured ones, but small ones can be far off, and in four salts with nearly degenerate d orbitals Fe's Mössbauer splittings were mostly 1.6 to 3 times too large."}, "notes": ["Spin–orbit coupling is left out, which can move the gradients at and beside Ir and Te. In our tests it moved some heavy elements' by next to nothing, and Bi's in Bi₂Se₃ by over half.", "The gradients are those of the magnetic state, whose order, uneven filling of the orbitals or slight distortion can give a site a gradient or an asymmetry that the structure's symmetry forbids.", "The remaining notes are on the crystal's structure and ground state.", "Without a U, r²SCAN can turn an insulating oxide or halide with moments into a metal.", "The magnetic orders were compared without spin–orbit coupling, which is strong on Ir, and can change which is lowest.", "r²SCAN can give a metal moments that are too large, or that the real one lacks, and can choose the wrong order."], "caution": "Some of these results are doubtful; see the notes after them.", "values": {"sites": null}, "structure": {"cell": {"a": 5.154, "c": 9.165}, "sites": [["Li", "2b", 0, 0, 0], ["Ir", "2c", "1/3", "2/3", 0.25], ["Te", "2d", "2/3", "1/3", 0.25], ["O", "12i", -0.0006, 0.3581, 0.1363]], "relaxed_in": "r²SCAN", "starting_structure": "a calculated one from the Alexandria database"}, "ground_state": {"method": "r²SCAN", "program": "dft", "energy_above_hull_meV_per_atom": 55, "magnetic_order": "antiferromagnetic"}, "notes_on_the_results": {"notes": ["The gradients are for atoms at rest. Vzz is the tensor's principal value of largest size, in 10²¹ V/m², and η its asymmetry. C_Q is the size of eQVzz/h, for ¹⁹¹Ir, which has spin 3/2 and Q = +816 mb (Stone, IAEA, INDC(NDS)-0833, 2021). None is given as a value, since a gradient at Ir didn't settle.", "The gradient at Ir didn't settle, since its Vzz of about +3.36 changes by 0.99 on a coarser mesh of k-points.", "Vzz at other sites: Li under 0.005 in size, Te +7.60, O −9.66 (with η = 0.84, so of unsure sign).", "At another element's site that isn't called unsure, a coarser mesh of k-points may change the gradient by up to a quarter, or by 0.04 × 10²¹ V/m² where it is small.", "The remaining notes are on the crystal's structure and ground state.", "The Ir ions lie on a symmetry axis and, by a rough count from the net moment, may have their d level partly filled, and no run started from a Jahn–Teller distortion that alternates from ion to ion. So r²SCAN could have missed a gap that needs such a distortion, or an order of the orbitals or charges.", "By the formula's charges, its Ir has four 5d electrons, and in an octahedron spin–orbit coupling usually leaves such an ion with no moment (J = 0). So the real crystal may well have no moments on Ir, and no order of them. In our tests K₂OsBr₆ and Ba₂YIrO₆ kept their moments even with the coupling, though both are really non-magnetic (Warzanowski et al., doi:10.1103/PhysRevB.108.125120, 2023; and Hammerath et al., arXiv:1707.06027, 2017)."]}, "run_times": {"this_property": ["r²SCAN single point with electric field gradients, 2 runs (18 atoms, spin-polarised, 800 eV cutoff): 2.1 min (600 k-points) and 4.4 min (1,183 k-points) on 16 vCPUs (Intel Xeon)."]}}